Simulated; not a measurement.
{"material": "amorphous SiO₂/largely crystalline HfO₂ with an oxide layer of 75% P and 25% Pr", "family": "dipole layers between amorphous silica and largely crystalline hafnia", "design": {"dopant": "P", "codopant": "Pr", "share": 25}, "added_cations_1e14_per_cm2": {"P": 5.44, "Pr": 1.81}, "method": "Learned potentials made this structure. NEP89 quenched the two films, and PET-MAD relaxed them, and then, with every mass set to 25 u, melted the middle of the stack at 5000 K, held it at 3200 K for 4.5 ps, cooled it to 1400 K in 9 ps and then to 100 K, and relaxed it. r²SCAN in our DFT code at 500 eV (PAW, Γ point, dipole correction) then relaxed it for up to 12 steps, towards 0.12 eV/Å. Atoms tagged 0 stayed where the potentials put them, and those tagged 2 moved as one body. The undoped stacks' and crystalline oxides' values were calculated beforehand in our DFT code, with the same PAW files. A threshold shift is the vacuum step of a blank, which is the same stack with a layer of HfO₂, less this stack's. The learned potential is poor for open 4f shells, so it melted La in place of Pr, and only the DFT relaxation tells the two apart. There Pr is trivalent, with its 4f electrons held in the core, so their levels are left out of the gap. In trials with P alone, no chain of bonds joined the silica to the hafnia in 3 of 16 cells. The shift of such a cell is that of two separate faces with the oxide between them, and not of a bonded gate stack.", "check_against_measurements": "This method missed its check: for six elements, differences between mean shifts were 0.32 V off, where 0.25 was allowed and predicting no change gives 0.44. That supports a large change's direction, and not its size. The other quantities are unchecked. No measured shift was compared for P. No measured shift was compared for Pr.", "limits": "There is no silicon channel, gate metal or fixed charge, and the layer was put at the interface by hand. The potentials have no explicit long-range electrostatics. PET-MAD's energies favour large dipoles more than r²SCAN's do, so it probably exaggerates differences between layers. The slab's free faces can set its gap. The melt's height is fixed by an assumed volume for each oxide, which the added thickness mostly repeats.", "note": "This is one small glass. Its step scatters from glass to glass by 0.6 to 1.2 V, depending on the layer, so only the mean of many is a prediction. A state's shares are as our DFT code divides it among the atoms, and another division would give other shares.", "caution": "Some of these results are doubtful; see the notes after them.", "zero_of_the_shifts": "The blank only adds HfO₂ to HfO₂, which should shift nothing, yet its vacuum step lies 0.26 ± 0.05 V from that of the stack with no layer, for an unknown cause. So the zero of these shifts is unsure by about that much, and those from the blank were mostly more negative than the measured ones.", "threshold_shift_of_all_cells_V": {"mean": -0.481, "standard_error": 0.098, "cells": 127, "mean_from_the_stack_with_no_layer": -0.208}, "r2SCAN": {"vacuum_step_hafnia_less_silica_eV": 0.093, "slab_gap_eV": 3.875, "highest_filled_state_shares": {"O": 0.95, "Si": 0.0, "Hf": 0.05, "P": 0.0, "Pr": 0.0}, "lowest_empty_state_shares": {"O": 0.48, "Si": 0.0, "Hf": 0.51, "P": 0.0, "Pr": 0.0}, "threshold_shift_V": -0.64, "largest_force_left_eV_per_angstrom": 0.087, "dopants": {"P": {"effective_coordination_number": 3.91, "oxygen_bond_angstrom": 1.535, "share_of_its_oxygens_on_Si": 0.17, "share_of_its_oxygens_on_Hf": 0.48}, "Pr": {"effective_coordination_number": 5.27, "oxygen_bond_angstrom": 2.395, "share_of_its_oxygens_on_Si": 0.0, "share_of_its_oxygens_on_Hf": 0.36}}, "Si_O_Si_bridges": 46, "oxygens_on_one_Si": 4, "O_O_bonds": 0}, "structure_from_the_learned_potentials": {"cell_angstrom": [10.5, 10.5, 30.0], "elements": "O O Si Si O O O O O Si O O O Si Si Si O O Si O Si O O Si O Si O Si O O O O O O O Si Si O Si O Si Si Si O O O Si Si O Si O O O O Si O O Si O O O O O O Si O O O O O Si O Hf O O O O Hf Hf Hf O O O O O Hf O Hf O Hf O O O O Hf Hf O O Hf O O O Hf Hf Hf O O O O Hf O O Hf O O Hf Hf O O O O O O O O Hf O Hf O O O O Hf O O O Hf Hf O Hf O O Hf O O O P Pr O O O P O O O O O O Pr P O O P P O O O O O P", "tags": "01011100010100111110101100111011011000000010000101000001101110110101001122121222111121212111222212121112122211222112112212211112111212212221121211111111111111111111111111", "positions_angstrom": [[4.548, 9.423, 6.182], [9.886, 3.512, 9.243], [1.286, 8.733, 8.792], [0.693, 2.618, 9.599], [4.987, 2.5, 12.472], [3.348, 1.478, 10.703], [8.358, 1.677, 8.353], [8.595, 7.397, 7.646], [8.01, 4.345, 7.458], [4.656, 7.061, 10.025], [7.079, 8.586, 5.693], [0.618, 1.675, 10.913], [4.397, 6.359, 8.569], [4.321, 5.8, 7.073], [5.85, 9.884, 10.6], [4.16, 1.196, 12.08], [8.959, 8.797, 9.65], [8.279, 5.497, 12.204], [9.585, 6.226, 11.505], [0.946, 1.65, 8.335], [9.393, 7.386, 9.002], [2.76, 8.645, 8.104], [6.186, 0.776, 9.737], [4.6, 3.95, 11.89], [8.089, 6.135, 5.467], [7.242, 4.876, 6.113], [7.154, 9.291, 11.351], [3.473, 2.725, 9.658], [4.957, 10.34, 11.88], [6.336, 0.711, 5.211], [5.015, 8.666, 9.881], [3.289, 6.77, 10.96], [6.229, 2.314, 7.25], [6.46, 7.199, 13.172], [3.097, 4.505, 12.226], [0.662, 1.818, 6.724], [0.393, 9.435, 6.117], [3.767, 2.085, 8.184], [6.037, 2.273, 5.652], [2.039, 2.406, 6.148], [8.977, 3.139, 7.922], [6.831, 1.205, 8.251], [0.608, 0.106, 11.293], [0.237, 0.528, 5.818], [6.647, 10.227, 7.63], [4.456, 2.57, 5.512], [3.451, 2.866, 6.767], [8.725, 9.046, 11.222], [1.895, 8.942, 5.675], [2.306, 5.928, 12.016], [9.952, 2.892, 6.639], [6.951, 3.549, 5.141], [3.434, 4.455, 7.049], [9.718, 8.455, 5.524], [8.378, 7.651, 6.059], [4.6, 3.753, 10.244], [2.044, 3.515, 9.693], [3.227, 8.516, 6.53], [2.89, 9.358, 14.54], [2.312, 6.643, 13.487], [1.325, 10.253, 12.738], [3.613, 6.975, 6.202], [5.754, 4.809, 12.576], [6.041, 6.465, 10.697], [6.135, 9.835, 6.132], [9.074, 6.134, 9.958], [0.512, 7.299, 8.968], [9.402, 7.778, 11.983], [0.296, 9.447, 7.73], [5.799, 5.492, 6.507], [6.717, 5.992, 12.109], [1.271, 9.604, 10.185], [1.493, 0.06, 23.329], [5.328, 8.814, 22.85], [0.592, 8.449, 19.41], [0.124, 0.064, 24.802], [6.868, 4.035, 18.557], [9.33, 1.809, 24.43], [1.492, 7.06, 23.328], [9.33, 8.808, 24.432], [7.605, 1.142, 18.289], [7.47, 3.755, 21.161], [4.17, 3.643, 17.681], [6.691, 0.106, 21.211], [5.373, 7.063, 24.808], [7.482, 5.142, 16.86], [8.185, 0.059, 24.858], [6.759, 5.54, 20.082], [2.605, 1.81, 23.046], [9.693, 7.107, 19.103], [3.718, 3.682, 21.375], [5.521, 1.97, 19.62], [0.125, 7.062, 24.803], [8.184, 3.56, 24.857], [4.077, 8.808, 24.433], [6.741, 7.06, 23.334], [5.832, 0.474, 16.85], [0.078, 5.316, 22.845], [9.388, 8.343, 15.777], [7.853, 1.81, 23.046], [6.336, 9.428, 18.748], [3.884, 10.241, 21.022], [5.902, 2.54, 17.577], [1.492, 3.56, 23.329], [5.465, 9.049, 20.59], [8.184, 7.059, 24.859], [5.373, 0.062, 24.807], [7.854, 5.311, 23.045], [3.223, 1.103, 13.399], [3.961, 1.785, 20.81], [7.855, 8.809, 23.046], [5.373, 3.562, 24.808], [4.077, 5.309, 24.434], [9.791, 7.048, 17.16], [1.092, 3.725, 21.25], [4.078, 1.808, 24.435], [7.714, 1.704, 20.313], [6.21, 7.218, 21.084], [0.078, 8.814, 22.846], [5.327, 5.314, 22.851], [9.291, 0.583, 20.469], [0.124, 3.561, 24.801], [2.932, 3.561, 24.857], [2.289, 1.907, 19.744], [1.352, 10.476, 21.288], [9.629, 4.592, 21.04], [8.661, 6.282, 20.728], [6.742, 0.059, 23.335], [2.093, 6.938, 21.241], [0.211, 5.428, 19.487], [6.474, 3.621, 16.071], [2.933, 0.059, 24.857], [2.6, 5.062, 20.632], [0.078, 1.815, 22.844], [2.606, 8.81, 23.042], [7.579, 6.47, 18.507], [9.329, 5.31, 24.431], [6.741, 3.56, 23.334], [5.326, 1.815, 22.85], [0.469, 1.648, 20.625], [9.17, 4.306, 16.784], [2.932, 7.06, 24.856], [2.217, 8.82, 20.475], [2.605, 5.31, 23.044], [7.974, 8.82, 14.308], [0.188, 7.336, 14.572], [1.153, 0.412, 16.556], [0.707, 4.053, 17.252], [1.471, 0.901, 15.014], [2.598, 5.313, 18.503], [2.275, 7.1, 15.974], [2.255, 0.043, 13.954], [8.01, 9.505, 16.951], [9.555, 10.348, 11.635], [2.405, 10.361, 17.182], [3.83, 8.364, 19.349], [0.125, 9.813, 16.285], [0.672, 5.772, 11.665], [3.891, 8.504, 16.798], [4.111, 5.114, 18.147], [4.669, 5.321, 19.607], [5.619, 8.324, 15.215], [1.47, 6.505, 14.836], [6.85, 7.806, 14.55], [7.58, 6.733, 15.427], [4.769, 6.079, 17.2], [9.511, 2.968, 19.872], [0.596, 1.644, 17.205], [1.173, 5.046, 15.125], [6.974, 10.323, 17.676]]}, "structure_after_r2SCAN": {"cell_angstrom": [10.5, 10.5, 30.0], "elements": "O O Si Si O O O O O Si O O O Si Si Si O O Si O Si O O Si O Si O Si O O O O O O O Si Si O Si O Si Si Si O O O Si Si O Si O O O O Si O O Si O O O O O O Si O O O O O Si O Hf O O O O Hf Hf Hf O O O O O Hf O Hf O Hf O O O O Hf Hf O O Hf O O O Hf Hf Hf O O O O Hf O O Hf O O Hf Hf O O O O O O O O Hf O Hf O O O O Hf O O O Hf Hf O Hf O O Hf O O O P Pr O O O P O O O O O O Pr P O O P P O O O O O P", "tags": "01011100010100111110101100111011011000000010000101000001101110110101001122121222111121212111222212121112122211222112112212211112111212212221121211111111111111111111111111", "positions_angstrom": [[4.548, 9.423, 6.182], [9.882, 3.516, 9.237], [1.286, 8.733, 8.792], [0.693, 2.629, 9.594], [4.93, 2.54, 12.484], [3.342, 1.495, 10.685], [8.358, 1.677, 8.353], [8.595, 7.397, 7.646], [8.01, 4.345, 7.458], [4.618, 7.086, 10.021], [7.079, 8.586, 5.693], [0.628, 1.693, 10.908], [4.397, 6.359, 8.569], [4.321, 5.8, 7.073], [5.805, 9.916, 10.598], [4.118, 1.231, 12.088], [8.943, 8.808, 9.626], [8.221, 5.56, 12.214], [9.542, 6.26, 11.52], [0.946, 1.65, 8.335], [9.39, 7.39, 9.008], [2.76, 8.645, 8.104], [6.153, 0.8, 9.72], [4.547, 3.99, 11.9], [8.089, 6.135, 5.467], [7.242, 4.876, 6.113], [7.123, 9.326, 11.308], [3.468, 2.743, 9.653], [4.936, 10.386, 11.886], [6.336, 0.711, 5.211], [4.966, 8.696, 9.884], [3.244, 6.803, 10.94], [6.229, 2.314, 7.25], [6.328, 7.272, 13.089], [3.049, 4.56, 12.229], [0.662, 1.818, 6.724], [0.393, 9.435, 6.117], [3.767, 2.085, 8.184], [6.037, 2.273, 5.652], [2.039, 2.406, 6.148], [8.977, 3.139, 7.922], [6.831, 1.205, 8.251], [0.584, 0.118, 11.27], [0.237, 0.528, 5.818], [6.647, 10.227, 7.63], [4.456, 2.57, 5.512], [3.451, 2.866, 6.767], [8.692, 9.083, 11.193], [1.895, 8.942, 5.675], [2.257, 5.982, 12.022], [9.952, 2.892, 6.639], [6.951, 3.549, 5.141], [3.434, 4.455, 7.049], [9.718, 8.455, 5.524], [8.378, 7.651, 6.059], [4.571, 3.781, 10.252], [2.037, 3.531, 9.661], [3.227, 8.516, 6.53], [2.866, 9.431, 14.521], [2.238, 6.736, 13.464], [1.297, 10.218, 12.69], [3.613, 6.975, 6.202], [5.712, 4.847, 12.558], [6.009, 6.481, 10.657], [6.135, 9.835, 6.132], [9.053, 6.146, 9.963], [0.512, 7.299, 8.968], [9.37, 7.823, 11.953], [0.296, 9.447, 7.73], [5.799, 5.492, 6.507], [6.658, 6.04, 12.09], [1.257, 9.619, 10.165], [1.211, 0.019, 23.178], [5.046, 8.774, 22.699], [0.303, 8.425, 19.313], [-0.158, 0.023, 24.651], [6.561, 4.011, 18.393], [9.048, 1.769, 24.278], [1.21, 7.02, 23.177], [9.048, 8.768, 24.281], [7.301, 1.14, 18.146], [7.164, 3.726, 21.006], [3.863, 3.674, 17.527], [6.412, 0.069, 21.045], [5.091, 7.022, 24.657], [7.176, 5.126, 16.697], [7.902, 0.019, 24.706], [6.478, 5.512, 19.925], [2.323, 1.769, 22.894], [9.398, 7.104, 18.985], [3.447, 3.637, 21.252], [5.205, 1.942, 19.459], [-0.157, 7.022, 24.652], [7.902, 3.52, 24.705], [3.795, 8.768, 24.282], [6.459, 7.02, 23.183], [5.559, 0.45, 16.674], [-0.205, 5.275, 22.694], [9.234, 8.414, 15.718], [7.571, 1.77, 22.895], [5.999, 9.406, 18.552], [3.605, 10.202, 20.911], [5.574, 2.54, 17.417], [1.21, 3.52, 23.177], [5.184, 9.024, 20.452], [7.902, 7.019, 24.708], [5.091, 0.021, 24.656], [7.571, 5.27, 22.894], [3.121, 1.162, 13.358], [3.686, 1.738, 20.69], [7.573, 8.769, 22.895], [5.091, 3.521, 24.657], [3.795, 5.269, 24.283], [9.612, 7.083, 17.05], [0.815, 3.705, 21.091], [3.796, 1.768, 24.284], [7.43, 1.688, 20.165], [5.935, 7.19, 20.924], [-0.204, 8.774, 22.694], [5.045, 5.274, 22.7], [9.002, 0.553, 20.297], [-0.158, 3.521, 24.65], [2.65, 3.52, 24.705], [2.02, 1.875, 19.617], [1.066, 10.447, 21.138], [9.351, 4.57, 20.886], [8.37, 6.252, 20.592], [6.46, 0.018, 23.184], [1.798, 6.897, 21.094], [-0.112, 5.398, 19.308], [6.149, 3.606, 15.905], [2.65, 0.019, 24.706], [2.356, 5.023, 20.514], [-0.205, 1.774, 22.692], [2.324, 8.77, 22.891], [7.308, 6.45, 18.352], [9.047, 5.269, 24.279], [6.459, 3.52, 23.183], [5.044, 1.775, 22.699], [0.188, 1.616, 20.476], [8.863, 4.34, 16.591], [2.65, 7.019, 24.704], [1.935, 8.785, 20.358], [2.323, 5.27, 22.893], [7.837, 8.879, 14.223], [0.087, 7.491, 14.484], [0.986, 0.49, 16.477], [0.443, 4.155, 17.128], [1.325, 0.917, 14.918], [2.302, 5.338, 18.366], [2.121, 7.241, 15.944], [2.182, 0.074, 13.918], [7.773, 9.513, 16.853], [9.521, 10.395, 11.576], [2.218, 10.415, 17.111], [3.552, 8.347, 19.216], [-0.09, 9.929, 16.247], [0.625, 5.8, 11.665], [3.783, 8.596, 16.771], [3.81, 5.14, 18.006], [4.376, 5.314, 19.467], [5.474, 8.377, 15.138], [1.347, 6.645, 14.8], [6.708, 7.874, 14.48], [7.423, 6.779, 15.331], [4.487, 6.111, 17.081], [9.216, 2.941, 19.74], [0.465, 1.772, 17.058], [1.013, 5.187, 15.069], [6.696, 10.323, 17.527]]}, "notes_on_the_results": {"known_limit": "Where our DFT code holds a lanthanide's 4f shell in the core, it uses pslibrary's PAW files with an added f projector. That projector was set by agreement with VASP, so a repeat in VASP isn't wholly independent. "}, "run_times": ["melt and quench of 2 cells with the learned potential PET-MAD, 64 runs (170 atoms): 2,153 to 7,219 s each on 4 vCPUs (AMD EPYC, Intel Xeon).", "r²SCAN relaxation in our DFT code, 128 runs (170 atoms): 154 to 1,458 s each on 16 vCPUs (AMD EPYC, Intel Xeon).", "HSE06 single point in our DFT code, 4 runs (170 atoms): 589 to 889 s each on 16 vCPUs (AMD EPYC, Intel Xeon)."]}